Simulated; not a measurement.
{"formula": "RbPuBr5", "space_group": "C2/c", "property": "band gap", "method": {"name": "HSE06, without phonons or spin–orbit coupling", "program": "dft", "known_error": "We have no test on such magnets, and in our tests on four magnetic dioxides of actinides HSE06 missed the measured gap by 0.3 eV on average."}, "notes": ["Whether the gap is direct is judged in the zone of the magnetic cell, which is twice as large as the crystal's primitive cell and folds its bands.", "Spin–orbit coupling, which is left out, splits a partly filled f shell, and may change this gap markedly.", "The remaining notes are on the crystal's structure and ground state.", "A partly filled 5f shell has several states in r²SCAN, and a calculation can end in one that is up to 0.1 eV per atom above the lowest, with another gap and another ranking of the magnetic orders.", "r²SCAN puts the filled 5f levels of plutonium too high and the empty ones too low, so the real gap may be much wider than r²SCAN's, as it was by 1.5 to 2 eV in our tests of three dioxides.", "r²SCAN+rVV10 can choose the wrong magnetic order, or give one to a crystal that really has none."], "caution": "The crystal's structure or ground state is in some doubt; see the notes after the results.", "values": {"band_gap_eV": 1.96, "gap_type": "direct", "least_direct_gap_eV": 1.96, "band_gap_with_spin_orbit_eV": null}, "structure": {"cell": {"a": 12.352, "b": 7.535, "c": 11.549, "beta": 113.32}, "sites": [["Rb", "4e", 0, 0.5113, 0.25], ["Pu", "4a", 0, 0, 0], ["Br", "4e", 0, 0.0381, 0.25], ["Br", "8f", 0.1225, 0.3102, 0.0453], ["Br", "8f", 0.1999, 0.1845, 0.6188]], "relaxed_in": "r²SCAN+rVV10", "starting_structure": "a calculated one from the Alexandria database"}, "ground_state": {"method": "r²SCAN+rVV10", "program": "dft", "energy_above_hull_meV_per_atom": 52, "band_gap_eV": 0.87, "band_gap_with_spin_orbit_eV": 0.78, "magnetic_order": "antiferromagnetic", "kind_of_order_is_decided_in_this_method": false}, "notes_on_the_results": {"notes": ["HSE06 with spin–orbit coupling isn't set up here for magnets. The change that the coupling makes in r²SCAN+rVV10 would leave a gap of 1.87 eV, but what it does to this partly filled shell there needn't hold in HSE06.", "The remaining notes are on the crystal's structure and ground state.", "The crystal's relaxation moved far from the starting structure.", "The ground state's moments on plutonium are the spins alone, without the orbital moments that spin–orbit coupling brings. The real moments on plutonium, and their order, may be quite different, or they may vanish.", "The magnetic order is undecided, since the lowest states are too close to rank with confidence.", "The gap depends on the order: in r²SCAN+rVV10 and on the same k-points, another state, with a net moment of 4.0 μB per formula unit, has a gap that is 0.07 eV narrower."]}, "run_times": {"this_property": ["HSE06 single point with band energies, 2 runs (28 atoms, 9 k-points, bands at 7 k-points, spin-polarised): 19 to 30 min each on 32 vCPUs (Intel Xeon).", "PBEsol+U single point, 2 runs (28 atoms, 4 k-points, spin-polarised): 33 s to 1.7 min each on 4 vCPUs (Intel Xeon).", "PBEsol+U search for the lowest filling of the orbitals (28 atoms, 4 k-points, spin-polarised, light settings): 7.8 min on 4 vCPUs (Intel Xeon).", "Together these used 27 vCPU-hours."]}}